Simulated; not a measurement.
{"formula": "CdSe", "space_group": "P6_3mc", "property": "a calculation that gave no result", "of": {"calculation": "a search for hops corrected by DFT", "settings": {"ion": "Se", "by": "vacancy", "directions": 1}}, "method": {"name": "a search for hops corrected by DFT, for the crystal as relaxed in r²SCAN+rVV10", "program": "UPET 0.3.1, and the DFT code"}, "caution": "The crystal's structure or ground state is in some doubt; see the notes after the results.", "structure": {"cell": {"a": 4.317, "c": 7.041}, "sites": [["Cd", "2b", "1/3", "2/3", 0], ["Se", "2b", "1/3", "2/3", 0.3759]], "relaxed_in": "r²SCAN+rVV10", "starting_structure": "a measured one from the Crystallography Open Database"}, "ground_state": {"method": "r²SCAN+rVV10", "program": "dft", "energy_above_hull_meV_per_atom": 0, "magnetic_order": "none"}, "notes_on_the_results": {"notes": ["No barrier is given for Se by vacancies, since DFT moves the vacancy's atoms so far from the learned potential's places that it may be another one. The search ran in the learned potential PET-MAD, in a supercell of 48 atoms that repeats every 11.1 Å, with the crystal's lattice held. The vacancy is made by removing Se²⁻, against a uniform background charge. Energies are counted from the vacancy's lowest form, and the potential's values, in the same supercell, are in brackets. Those come from structures that the potential relaxed and DFT didn't. The hop calculated in r²SCAN+rVV10 is one of 4.32 Å along a, with its saddle at 1.08 eV (1.67). DFT's steps broke off before they had settled the saddle at 1.08 eV, so that energy is only the last step's, and is no result. The potential's own energies, on structures that it relaxed and DFT didn't, give 1.67 eV in this supercell. Taken as they stand, DFT's give a path in the ab plane at 1.08 eV. That figure comes from a run that broke down, so it is no result. The potential's own figures are also in doubt, since the top of a hop that may decide the barrier changes from 1.67 to 0.39 eV between supercells of 48 and 192 atoms. So large a fall of the potential's barrier probably isn't an effect of the cell's size. In 16 of 18 such falls that we tested, the saddle had slid off as it was relaxed again in the larger cell. Within one search, any second potential only recalculates the energies, with no atom moved, and its figures aren't given here.", "The remaining notes are on the crystal's structure and ground state.", "At its size, the gap in r²SCAN+rVV10 is typically 20 to 40% too narrow, by our tests, and can be under half the real one."]}, "run_times": {"this_calculation": ["The learned potential PET-MAD, relaxations and nudged elastic bands for a vacancy's hops (47 atoms, at least 2 paths, minima and saddles relaxed again with 191 atoms): 3.0 min on 16 vCPUs (AMD EPYC).", "The learned potential PET-MAD, finite-difference Hessian to precondition DFT's steps, 2 runs (47 atoms): 22 s each on 4 vCPUs (Intel Xeon).", "r²SCAN+rVV10 single point, 22 runs (47 atoms, 1 k-point, charged cell): 3.0 to 5.5 min each on 4 vCPUs, summing to 84 min.", "Together these used 6.5 vCPU-hours."]}}